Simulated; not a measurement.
{"material": "an amorphous solid of 12.2% Y₂O₃, 22.0% Al₂O₃, 65.8% SiO₂ by moles", "nominal_atomic_percent": {"Al": 11.94, "O": 63.57, "Si": 17.87, "Y": 6.61}, "how_its_cells_were_made": "The learned potential PET-MAD-S 1.6 cooled 6 melts of about 99 atoms (starting temperature 3600 to 4300 K) at 79 to 94 K/ps, with its pressure corrected to DFT's, to 45% of their starting temperature, and then to 300 K in a few ps. VASP, in r²SCAN+rVV10 without spin, then relaxed each glass's atoms and volume at 0 K. Springs kept the hot anions from pairing. So fast a quench leaves more disorder than a real glass has, and the composition may really crystallise or unmix.", "cell": "Number 2 of 6. One cell's values scatter about the glass's.", "atoms_in_the_cell": {"Al": 11, "O": 61, "Si": 17, "Y": 7}, "structure": {"method": "A learned potential's quench, last relaxed in r²SCAN+rVV10 by our DFT code.", "cubic_cell_side_angstrom": 10.658, "positions_angstrom": {"Al": [[6.03, 1.11, 0.52], [3.39, 8.67, 0.23], [4.58, 9.96, 2.58], [6.34, 8.89, 0.02], [0.66, 1.29, 3.08], [6.95, 9.6, 4.45], [8.66, 0.88, 5.76], [9.83, 9.51, 3.49], [1.83, 9.39, 5.01], [7.26, 8.86, 7.34], [10.23, 1.35, 8.79]], "O": [[9.21, 7.02, 0.66], [5.55, 6.37, 7.0], [9.31, 9.82, 5.28], [10.24, 0.44, 7.2], [6.01, 4.31, 5.55], [5.35, 8.8, 7.33], [3.13, 10.4, 5.63], [3.72, 4.68, 0.6], [7.53, 0.02, 7.25], [4.36, 0.85, 3.41], [4.29, 3.94, 7.54], [7.32, 1.21, 1.74], [0.03, 0.07, 9.92], [5.34, 9.21, 3.94], [1.06, 6.23, 6.54], [0.82, 10.14, 3.84], [9.75, 0.19, 2.21], [6.23, 2.23, 7.65], [5.43, 10.19, 1.06], [7.99, 9.46, 3.01], [4.47, 2.08, 5.64], [9.08, 8.7, 7.72], [4.7, 8.64, 9.7], [9.94, 1.71, 4.42], [8.25, 3.89, 4.19], [5.47, 6.51, 3.69], [1.73, 5.35, 2.46], [5.25, 2.6, 0.71], [6.26, 0.46, 9.54], [4.37, 3.61, 3.01], [1.53, 0.85, 1.54], [2.57, 10.06, 10.14], [6.89, 7.92, 8.98], [0.79, 2.56, 8.99], [10.42, 4.78, 8.28], [7.17, 8.28, 5.63], [0.82, 7.76, 8.79], [2.71, 7.04, 0.24], [6.0, 7.57, 1.15], [2.19, 4.97, 9.19], [0.69, 3.09, 2.69], [0.04, 4.1, 5.56], [7.17, 0.69, 4.75], [3.01, 7.95, 7.25], [3.6, 5.44, 5.48], [0.39, 4.34, 0.26], [0.8, 8.85, 6.41], [0.73, 8.96, 0.89], [7.78, 6.6, 2.89], [10.12, 7.77, 3.11], [8.0, 9.63, 0.4], [3.68, 1.41, 8.05], [4.55, 6.22, 9.22], [8.54, 1.71, 9.05], [2.13, 1.86, 4.36], [2.47, 7.94, 4.37], [9.06, 5.99, 6.38], [9.87, 5.23, 2.43], [6.13, 4.95, 1.66], [3.33, 8.95, 1.94], [8.64, 2.53, 6.33]], "Si": [[4.67, 2.38, 7.31], [3.49, 1.09, 4.74], [10.41, 5.26, 6.74], [6.23, 6.46, 2.27], [8.23, 10.54, 1.75], [4.84, 3.94, 1.48], [0.49, 4.44, 1.86], [3.29, 5.72, 10.12], [7.2, 1.16, 8.4], [9.24, 6.69, 2.19], [1.47, 7.53, 7.38], [9.42, 3.15, 5.04], [10.01, 9.57, 6.75], [1.21, 10.45, 0.39], [4.82, 4.98, 6.43], [0.8, 4.12, 9.35], [5.32, 7.46, 8.46]], "Y": [[6.31, 2.63, 4.09], [7.44, 5.95, 5.08], [2.47, 4.08, 4.09], [3.62, 10.01, 8.14], [1.68, 7.57, 2.36], [9.82, 8.49, 9.96], [4.44, 7.7, 5.28]]}}, "density": {"method": "The volume that VASP's r²SCAN+rVV10 gave after the learned potential's quench.", "known_error": "It was 4% from the measured density (root mean square) in 45 oxide glasses and dense films.", "g_per_cm3": 3.25}, "thermal_conductivity": {"method": "Calculated by the harmonic theory of Allen and Feldman, in r²SCAN+rVV10 without spin, by our plane-wave PAW DFT code. That relaxed the cell's atoms again at its volume, to 0.003 eV/Å, and found its force constants by perturbation theory, at 500 eV and Γ. They were interpolated to 4×4×4 wavevectors, with the long-ranged forces of the Born charges. A mode's diffusivity sums its couplings to the others by the heat flux, and we gave that sum's delta function a Gaussian's standard deviation of 1.5 meV, which is four spacings of the lower half of the modes. The modes have Bose–Einstein statistics, and the structure is frozen at every temperature. Anharmonicity, the long free paths of sound waves, any electrons' heat and a film's interfaces are left out.", "known_error": "It usually reads low, and it failed its check on films. For about 55 bulk oxide glasses at room temperature, it gave a median 0.8 of the measured value, and 0.65 to 1.1 for eight in ten. About a quarter of those were measured as diffusivities, which we multiplied by our own heat capacities. For 19 oxide and nitride films the median was 0.8 too, but that range was 0.5 to 1.6, and it predicted the changes between one laboratory's films no better than assuming none. In–Zn and In–Ga–Zn oxides read 0.45 to 0.75, and no oxide of Hf or Zr could be checked. Other temperatures are nearly unchecked, and the cold values can be much lower still, as Si₃N₄'s was at 100 K.", "at_300_k_w_per_m_k": 0.904, "along_x_y_and_z_at_300_k_w_per_m_k": [0.837, 1.01, 0.86], "by_temperature_w_per_m_k": {"100 K": 0.429, "150 K": 0.61, "200 K": 0.741, "250 K": 0.835, "300 K": 0.904, "400 K": 0.996, "500 K": 1.05, "600 K": 1.09}}, "dielectric_response": {"method": "Perturbation theory in r²SCAN+rVV10 by our DFT code, on a shifted 2×2×2 mesh, with the ions' part from the harmonic modes at Γ. One soft mode can dominate that part in a cell.", "known_error": "These weren't themselves checked against measurements. In 356 oxide cells both constants were a median 2% above those of a method in VASP, whose static constant erred by about 25% against measured oxides. That one was 1.6 to 1.8 times too high for five of nine films with much La or Zr, and only 0.4 to 0.6 of the four highest measured constants, those of Nb₂O₅, SrTa₂O₆, LaLuO₃ and a bismuth borate.", "electronic_dielectric_constant": 2.73, "static_dielectric_constant": 8.02, "mean_born_charges_e": {"Al": 2.8, "O": -1.82, "Si": 3.23, "Y": 3.61}}, "run_times": ["r²SCAN+rVV10 relaxation, perturbation theory with a field and Allen–Feldman sums in our DFT code (96 atoms): 344 s on 16 vCPUs (AMD EPYC)."]}